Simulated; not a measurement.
{"formula": "C12HNF10", "space_group": "C2", "property": "refractive index and optical absorption", "method": {"name": "r²SCAN+rVV10 by independent particles, moved to HSE06's gap, without excitons, local fields, phonons or spin–orbit coupling", "program": "dft", "known_error": "In our tests on three crystals of molecules or rare-gas atoms the refractive index was 6 to 9% too high, partly because their relaxed cells are denser than the measured ones."}, "notes": ["Local fields, which are strong in a molecule or a molecular ion, would lower the index most along its bonds, and can halve the birefringence.", "The onsets rest on HSE06's gap, which is too narrow in such crystals, and leave out excitons, which lower a real edge and so take back much of that error, or reverse it. In our two tests, that gap lay 0.3 and 0.4 eV above the measured edge of absorption.", "The remaining notes are on the crystal's structure and ground state.", "In a crystal of molecules, the gap in r²SCAN+rVV10 was typically 35 to 45% narrower than by G₀W₀ in our tests."], "values": {"refractive_index_at_long_wavelengths": 1.73, "electronic_permittivity": 2.98, "refractive_index_at_589_nm": 1.77, "refractive_index_at_589_nm_by_polarisation": {"at 32° from c": 1.53, "along b": 1.77, "at 18° from a": 1.99}, "birefringence_at_long_wavelengths": 0.399, "birefringence_at_589_nm": 0.456, "abbe_number": 20, "onset_of_direct_absorption_at_1_per_μm_eV": 4.51, "onset_above_band_gap_eV": 0.65, "onset_of_direct_absorption_at_10_per_μm_eV": 4.56, "direct_absorption_at_589_nm_per_μm": 0, "efficiency_of_an_ideal_solar_cell_0.5_μm_thick_by_direct_absorption_percent": 0.0}, "structure": {"cell": {"a": 20.983, "b": 5.926, "c": 4.289, "beta": 103.38}, "sites": [["C", "4c", 0.0566, 0, 0.9597], ["C", "4c", 0.0793, 0.793, 0.0967], ["C", "4c", 0.0957, 0.1087, 0.7832], ["C", "4c", 0.1369, 0.6973, 0.0534], ["C", "4c", 0.1538, 0.0169, 0.7413], ["C", "4c", 0.1743, 0.8082, 0.8739], ["H", "2a", 0, 0.2748, 0], ["N", "2a", 0, 0.1044, 0], ["F", "4c", 0.0458, 0.683, 0.2804], ["F", "4c", 0.076, 0.3087, 0.6497], ["F", "4c", 0.1567, 0.5001, 0.1899], ["F", "4c", 0.1889, 0.1249, 0.5671], ["F", "4c", 0.2289, 0.7152, 0.8261]], "relaxed_in": "r²SCAN+rVV10", "starting_structure": "a measured one from the Crystallography Open Database"}, "ground_state": {"method": "r²SCAN+rVV10", "program": "dft", "energy_above_hull_meV_per_atom": 331, "magnetic_order": "none"}, "notes_on_the_results": {"notes": ["Every transition is moved up by 0.99 eV, which makes the least direct gap 3.92 eV, as in HSE06. The band gap in HSE06 is 3.85 eV, and without phonons nothing is absorbed between the two.", "The transition across r²SCAN+rVV10's least direct gap, at Γ, is forbidden or nearly so: its Kane energy 2|p|²/m is under 0.01 eV. The first transition at that point whose mean Kane energy is 1 eV or more lies 0.63 eV higher.", "Direct absorption that is under 1 per μm, but can still matter in a thick piece, begins at the least direct gap of 3.92 eV.", "Some polarisation reaches 1 per μm at 4.44 eV, and at 4.88 eV all of them do, a spread of 0.43 eV. The first polarisation lies at 15° from a and the last along b, 90° apart.", "Up to 11 eV, the mean ε₂, smoothed by 0.1 eV, has peaks of 4.7 at 4.9 eV, 3.7 at 5.8 eV, 4.5 at 6.7 eV and 0.53 at 8.0 eV.", "The remaining notes are on the crystal's structure and ground state.", "Its volume ends 6% smaller than in the measured structure from which it began. The calculation leaves out thermal and zero-point expansion."]}, "run_times": {"this_property": ["HSE06 single point with band energies (24 atoms, 42 k-points, bands at 4 k-points): 30 s on 16 vCPUs (AMD EPYC).", "r²SCAN+rVV10 single point with independent-particle optics (24 atoms, 60 k-points, 124 bands, k·p interpolation between the k-points): 18 s on 16 vCPUs (AMD EPYC).", "r²SCAN+rVV10 single point with independent-particle optics (24 atoms, 60 k-points, 1 k-point for the optics, 35 empty bands): 17 s on 16 vCPUs (Intel Xeon).", "Together these used 17 vCPU-minutes."]}}